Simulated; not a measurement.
{"material": "P4/mmm BaNb₇O₉(001) on Fm-3m Co₂FeAl(100)", "family": "joints between two conductors", "design": {"substrate": "Co2FeAl", "film": "BaNb7O9", "fit": 1}, "method": "One abrupt interface between two stoichiometric slabs in vacuum, at 0 K, with the film strained to the substrate. Indices are on the axes of each space group's standard setting. Each crystal was relaxed beforehand in r²SCAN+rVV10 in VASP. The learned potential PET-MAD ranked its faces and endings, and with D3 chose the arrangement, and but for magnetic metals and some other magnets set the film's thinning and inner displacements and each slab's far face, which DFT holds as they are. r²SCAN+rVV10 in our DFT code (PAW, 480 eV, dipole correction) relaxed up to 6 Å on each side of the interface, and the same atoms of each slab alone, for up to three pairs of endings. The values are those of the pair with the highest work of separation less the cost of its two cuts, which is the potential's less what the bare slabs gain in DFT.", "check_against_measurements": {"summary": "The works were compared with published values for 30 pairs. The 6 pairs of solid elements, whose values rest on estimated surface energies, were 0.27 J/m² off (root mean square), but the 24 of a metal on a carbide, nitride or boride, mostly measured as liquid drops and then raised by 28% (the median by which the solid metals' calculated surface energies exceed their liquids' measured surface tensions), were 1.3 J/m² too high on average, and their differences hardly beat predicting none (1.15 against 1.26 J/m²). The work functions of 41 faces, nearly all of elements, were 0.31 eV off, and 0.11 eV too low on average. Works between other compounds, and the distance, are unchecked. About a fifth of the library was added after this comparison: most of its magnets, ordered alloys and semimetals, every crystal of over 24 atoms, and those with Pr, Nd or a noble gas.", "properties": {"work of separation": {"bar": "missed, with an error in a change of 1.18 J/m², against a bar of 0.45 and 1.44 for predicting no change", "least_change_taken_as_resolved": "1.45 J/m²"}, "contact potential": {"bar": "missed, with an error in a change of 0.41 eV, against a bar of 0.30 and 0.82 for predicting no change", "least_change_taken_as_resolved": "0.45 eV"}}}, "warnings": ["Nothing tests how far the two crystals would react in time, or whether this interface could be grown. Other faces, endings or oxygen contents can give very different values."], "substrate": {"formula": "Co2FeAl", "space_group": "Fm-3m", "lattice_lengths_A": [5.644, 5.644, 5.644], "face": "(100)", "cells_in_the_ending": 1, "outer_planes_before_relaxing": "FeAl, Co₂ at 1.4 Å, FeAl at 2.8 Å", "on_the_relaxed_bare_face": "each element's outermost atom lies at a depth of 0.0 Å for Al, 0.1 Å for Fe and 1.4 Å for Co", "bare_work_function_eV": 4.04}, "film": {"formula": "BaNb7O9", "space_group": "P4/mmm", "lattice_lengths_A": [4.191, 4.191, 12.408], "face": "(001)", "cells_in_the_ending": 1, "outer_planes_before_relaxing": "NbO₂, Nb₂O at 2.1 Å", "on_the_relaxed_bare_face": "each element's outermost atom lies at a depth of 0.0 Å for O, 0.1 Å for Nb and 10.6 Å for Ba", "note": "The lattice lengths are the unstrained crystal's, and the bare levels the strained film's.", "bare_work_function_eV": 2.82}, "fit": "1 cell of BaNb₇O₉(001) on 1 of Co₂FeAl(100), with [010] along [011], in 15.9 Å² and 37 atoms; the film is strained by −4.8% and −4.8% in the plane and +3.0% along its normal", "values": {"work_of_separation_J_per_m2": 2.13, "shortest_distance_across_A": 1.97, "contact_potential_eV": -1.22}, "standard_errors": {}, "definitions": {"work_of_separation_J_per_m2": "The energy to part the interface into two relaxed slabs, with the film still strained.", "shortest_distance_across_A": "The shortest distance between an atom of the substrate and one of the film.", "contact_potential_eV": "The film's work function less the substrate's, on the bare faces that join."}, "search": ["the learned potential PET-MAD, with D3's dispersion, relaxed 32 placings of 4 pairs of endings, and has a work of separation of 2.99 J/m² for this one", "Co₂FeAl ends, before relaxing and in one cell of its face, in FeAl, Co₂ at 1.4 Å, FeAl at 2.8 Å", "BaNb₇O₉ ends, before relaxing and in one cell of its face, in NbO₂, Nb₂O at 2.1 Å", "the potential has no spin, and was given Ni in place of Co and Cr in place of Fe", "in the search, ferromagnetic Co₂FeAl kept its bulk's structure throughout"], "other_endings": ["1 more pair of endings gave no result in DFT"], "bonding": "shortest distance across 1.97 Å (O–Al, the film's atom first); contacts within 1.17 times their covalent radii and 0.7 Å of both atoms' shortest: O–Al 6.3 per nm² at 1.97 Å, O–Fe 6.3 per nm² at 2.06 Å, Nb–Co 6.3 per nm² at 3.27 Å", "structure": {"cell_A": [[3.991, 0.0, 0.0], [0.0, 3.991, 0.0], [0.0, 0.0, 38.4]], "symbols": "Co Co Fe Al Co Co Fe Al Co Co Fe Al Co Co Fe Al Co Co Fe Al Ba O O O Nb Nb Nb O Nb O O O Nb Nb Nb O O", "substrate_atoms": 20, "positions_from_the_learned_potential_A": [[0.0, 2.0, 6.54], [2.0, 0.0, 6.54], [0.0, 0.0, 7.95], [2.0, 2.0, 7.95], [2.0, 0.0, 9.36], [0.0, 2.0, 9.36], [2.0, 2.0, 10.77], [0.0, 0.0, 10.77], [0.0, 2.0, 12.19], [2.0, 0.0, 12.19], [0.0, 0.0, 13.6], [2.0, 2.0, 13.6], [2.0, 0.0, 15.01], [0.0, 2.0, 15.01], [2.0, 2.0, 16.42], [0.0, 0.0, 16.42], [0.0, 2.0, 17.83], [2.0, 0.0, 17.83], [0.0, 0.0, 19.24], [2.0, 2.0, 19.24], [0.01, 2.0, 31.82], [2.0, 0.01, 31.86], [2.0, 2.0, 29.81], [0.01, 0.01, 29.81], [2.0, 0.01, 29.73], [2.0, 1.99, 27.67], [0.01, 0.0, 27.67], [0.01, 2.0, 27.57], [2.0, 0.0, 25.4], [2.0, 2.0, 25.49], [0.0, 0.0, 25.48], [0.0, 2.0, 23.28], [2.0, 1.99, 23.33], [0.01, 0.0, 23.32], [2.0, 0.0, 21.06], [1.99, 2.0, 21.2], [3.99, 0.0, 21.19]], "relaxed_positions_A": [[0.0, 2.0, 6.54], [2.0, 0.0, 6.54], [0.0, 0.0, 7.95], [2.0, 2.0, 7.95], [2.0, 0.0, 9.36], [0.0, 2.0, 9.36], [2.0, 2.0, 10.77], [0.0, 0.0, 10.77], [0.0, 2.0, 12.19], [2.0, 0.0, 12.19], [0.0, 0.0, 13.6], [2.0, 2.0, 13.6], [2.0, 0.0, 15.03], [0.0, 2.0, 15.02], [2.0, 2.0, 16.4], [0.0, 0.0, 16.42], [0.0, 2.0, 17.88], [2.0, 0.0, 17.9], [0.0, 0.0, 19.22], [2.0, 2.0, 19.22], [0.0, 2.0, 31.86], [1.99, 0.01, 31.9], [1.99, 2.0, 29.85], [0.0, 0.01, 29.85], [2.0, 0.01, 29.78], [2.0, 1.99, 27.71], [0.0, 0.0, 27.71], [-0.0, 2.0, 27.61], [2.0, 0.0, 25.45], [2.0, 2.0, 25.51], [0.0, 0.0, 25.54], [0.0, 2.0, 23.29], [2.0, 2.0, 23.33], [0.0, 0.0, 23.38], [2.0, 0.0, 21.17], [2.0, 2.0, 21.19], [3.99, 0.0, 21.28]], "largest_force_eV_per_A": 0.058}, "run_times": ["structure search with the learned potential PET-MAD and D3 (37 atoms): 135 s on 16 vCPUs (Intel Xeon).", "r²SCAN+rVV10 relaxation of a slab in our DFT code, 5 runs (17 to 37 atoms): 132 to 4,657 s each on 16 vCPUs (Intel Xeon).", "r²SCAN+rVV10 single point of a slab in our DFT code, 2 runs (17 to 37 atoms): 58 to 1,572 s each on 16 vCPUs (Intel Xeon).", "r²SCAN+rVV10 relaxation of a slab in our DFT code, 2 runs (20 atoms): 47 to 61 s each on 16 vCPUs (AMD EPYC).", "r²SCAN+rVV10 single point of a slab in our DFT code, 2 runs (20 atoms): 33 to 42 s each on 16 vCPUs (AMD EPYC).", "a step, with no result: 4,769 s on 16 vCPUs (Intel Xeon)."]}